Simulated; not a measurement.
{"formula": "BaAg2", "space_group": "I4_1/amd", "property": "relaxed structure and formation energy", "method": {"name": "r²SCAN", "program": "dft", "known_error": "On alloys and other crystals with few anions or none in our tests, it missed measured formation enthalpies by 0.05 eV per atom and volumes by 1.5% on average. Its competing phases and elements may have used any of our builds. Put on one zero, their energies agreed within 0.13 meV per atom in nine of ten, but about one magnetic run in fifty ended in another state."}, "notes": ["A learned potential took the relaxation's first steps, and DFT finished it. No distortion of lower symmetry was looked for, except any that an order of spins or orbitals brings, so the crystal may be unstable against one.", "The hull is built from a list of measured and predicted phases of these elements, in the same method. Most of those were relaxed by a learned potential and then loosely by DFT, which in a few left the potential's cell as it was.", "In our tests the cohesive energies of 22 transition metals missed by 0.4 eV per atom on average, and a compound carries its elements' errors in proportion.", "The states at the Fermi level are averaged over about 0.1 eV.", "The formation energy is relative to bcc Ba and fcc Ag."], "structure": {"origin_choice": 2, "cell": {"a": 4.617, "c": 17.044}, "sites": [["Ba", "4a", 0, 0.75, 0.125], ["Ag", "8e", 0, 0.25, 0.2941]], "relaxed_in": "r²SCAN", "before_relaxation": {"source": "a calculated one from the Alexandria database", "space_group": "I4_1/amd", "origin_choice": 2, "cell": {"a": 4.681, "c": 17.179}, "sites": [["Ba", "4a", 0, 0.75, 0.125], ["Ag", "8e", 0, 0.25, 0.2938]]}}, "values": {"formation_energy_eV_per_atom": -0.271, "energy_above_hull_meV_per_atom": 19, "cohesive_energy_eV_per_atom": 2.86, "band_gap_eV": 0.0, "states_at_fermi_level_per_eV_per_atom": 0.47, "unenhanced_sommerfeld_coefficient_mJ_per_K2_per_mol_of_atoms": 1.12, "density_g_per_cm3": 6.46, "volume_Å3_per_atom": 30.27, "magnetic_order": "none", "dimensions_of_bonding": 3, "is_polar": false, "nearest_neighbours_Å": {"Ag–Ag": 2.75, "Ba–Ag": 3.54}, "neighbours": {"Ba": "12 Ag (8 at 3.54 and 4 at 3.69 Å)", "Ag": "3 Ag (2 at 2.75 and 1 at 2.76 Å) and 6 Ba (4 at 3.54 and 2 at 3.69 Å)"}, "lowest_mixture_of_other_formulas": [{"formula": "Ba3Ag5", "space_group": "Cmcm", "share_of_atoms": 0.8, "formation_energy_eV_per_atom": -0.28, "structure_is_by_analogy": true}, {"formula": "BaAg5", "space_group": "P6/mmm", "share_of_atoms": 0.2, "formation_energy_eV_per_atom": -0.164, "structure_is_from": "the Materials Project"}], "energy_above_that_mixture_meV_per_atom": -15}, "measured": ["Measured on BaAg2 (Imma): volume 27.99 Å³/atom (293 K, diffraction).", "Measured on BaAg2 (Imma): volume 28.16 Å³/atom (diffraction)."], "notes_on_the_results": {"notes": ["The crystal lies 19 meV per atom above another structure of this formula, one from the Materials Project in space group P6/mmm. That structure has a formation energy of −0.291 eV per atom and 29.8 Å³ per atom, and is listed with 3 atoms in its primitive cell. On its own mesh of k-points, that structure's gap is zero in r²SCAN.", "Another structure of this formula, a measured one (COD 2009180) in space group Imma, lies 12 meV per atom below the crystal.", "No lower state came from starting with parallel or opposed spins."]}, "run_times": {"relaxation_and_ground_state": ["The learned potential PET-MAD, first guess at the structure, which DFT may not use (6 atoms): 13 s on 4 vCPUs (AMD EPYC).", "r²SCAN single point, 9 runs: from 9 s (6 atoms, 75 k-points, spin-polarised) to 83 s (12 atoms, 100 k-points, spin-polarised, light settings) on 4 vCPUs (Intel Xeon), summing to 3.8 min.", "r²SCAN single point, 3 runs (12 atoms, 100 k-points, spin-polarised, light settings): 20 to 22 s each on 16 vCPUs (Intel Xeon), summing to 62 s.", "r²SCAN relaxation (6 atoms, 243 k-points, 4 steps): 14 s on 4 vCPUs (Intel Xeon).", "r²SCAN single point with band energies (6 atoms, 243 k-points, bands at 127 k-points): 22 s on 4 vCPUs (Intel Xeon).", "Together these used 35 vCPU-minutes."]}}